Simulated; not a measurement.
{"formula": "Nb3TeICl6", "space_group": "P3m1", "property": "band gap under pressure", "method": {"name": "r²SCAN+rVV10, from cells of slightly less and more volume with the shape and atoms relaxed, at 0 K", "program": "dft", "known_error": "In our tests of r²SCAN on nine mostly stiff crystals without moments, the gap's dE/d ln V was on average 1.0 eV from the measured one and its dE/dP 7 meV per GPa, though a soft crystal's error per GPa can be many times that."}, "notes": ["Its molecules, chains or layers are only weakly bound to one another, so the modulus, and any slope per GPa, is rough.", "The slopes leave out spin–orbit coupling, which can change them."], "caution": "Some of these results are doubtful; see the notes after them.", "structure": {"cell": {"a": 7.022, "c": 6.645}, "sites": [["Nb", "3d", 0.1379, 0.8621, 0], ["Te", "1a", 0, 0, 0.3203], ["I", "1b", "1/3", "2/3", 0.7284], ["Cl", "3d", 0.4976, 0.5024, 0.1898], ["Cl", "3d", 0.8357, 0.1643, 0.7688]], "relaxed_in": "r²SCAN+rVV10", "starting_structure": "a calculated one, made by putting other elements into a structure from the Materials Project or the Crystallography Open Database and relaxing it with the learned potential PET-OMat"}, "values": {"gap_slope_with_pressure_meV_per_GPa": 6.4, "gap_slope_with_log_volume_eV": -0.13, "least_direct_gap_slope_with_log_volume_eV": -0.13, "hydrostatic_bulk_modulus_GPa": 19.6}, "ground_state": {"method": "r²SCAN+rVV10", "program": "dft", "energy_above_hull_meV_per_atom": 8, "band_gap_eV": 0.89, "band_gap_with_spin_orbit_eV": 0.89, "magnetic_order": "none"}, "notes_on_the_results": {"notes": ["With 2% less and more volume (steps of 0.02 in ln V), and the shape and atoms relaxed, the pressure changes by +0.43 and −0.35 GPa, which is a bulk modulus of 19.6 GPa. Each 1% of volume changes a by 0.15% and c by 0.70%.", "The r²SCAN+rVV10 gap changes by +3 meV when squeezed and by −2 meV when stretched, so dE/d ln V is −0.13 eV and dE/dP is 6.4 meV per GPa.", "The gap stays direct, so the least direct gap has nearly the same slope.", "A slope of under 1 eV in the volume is within the method's error, so even its sign is unsure.", "The remaining notes are on the crystal's structure and ground state.", "At its size, the gap in r²SCAN+rVV10 is typically 20 to 40% too narrow, by our tests, and can be under half the real one."]}, "run_times": {"this_property": ["r²SCAN+rVV10 relaxation in a fixed cell, 5 runs (11 atoms, 144 k-points): from 11 s (1 step) to 29 s (5 steps) on 16 vCPUs (Intel Xeon), summing to 99 s.", "r²SCAN+rVV10 single point with band energies, 3 runs (11 atoms, 5×5×5 k-mesh, bands at 33 k-points): 8 to 11 s each on 16 vCPUs (Intel Xeon), summing to 27 s.", "Together these used 34 vCPU-minutes."]}}